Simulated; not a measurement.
{"formula": "CsCu3TiS4", "space_group": "P2_1/m", "property": "electric field gradients and quadrupole couplings", "method": {"name": "r²SCAN", "program": "dft", "known_error": "In our tests on 74 crystals, 83 quadrupole couplings of various elements lay typically 10% from the measured ones, and within 25% four times in five, though small ones can be far off."}, "notes": ["The gradients are for atoms at rest. Vzz is the tensor's principal value of largest size. A coupling is the size of eQVzz/h, for the isotope's tabulated quadrupole moment Q (Stone, IAEA, INDC(NDS)-0833, 2021). A site's number counts its element's sites in the structure's order.", "The remaining notes are on the crystal's structure and ground state.", "r²SCAN puts Cu's and Ag's filled d levels too high, so such a compound's gap is typically 0.6 to 1.1 eV too narrow, and can close."], "caution": "Some of these results are doubtful; see the notes after them.", "values": {"sites": {"Cs": {"Vzz_1e21_V_per_m2": 2.07, "asymmetry": 0.5, "isotope": "133Cs", "quadrupole_coupling_size_MHz": 0.171, "highest_NQR_line_MHz": 0.036}, "Cu1": {"Vzz_1e21_V_per_m2": -3.57, "asymmetry": 0.97, "isotope": "63Cu", "quadrupole_coupling_size_MHz": 19.0, "highest_NQR_line_MHz": 10.9}, "Cu2": {"Vzz_1e21_V_per_m2": 2.37, "asymmetry": 0.62, "Vzz_axis": "at 65° to its shortest bond (to S)", "isotope": "63Cu", "quadrupole_coupling_size_MHz": 12.6, "highest_NQR_line_MHz": 6.69}, "Ti": {"Vzz_1e21_V_per_m2": -1.75, "asymmetry": 0.17, "isotope": "49Ti", "quadrupole_coupling_size_MHz": 10.4, "highest_NQR_line_MHz": 2.23}, "S1": {"Vzz_1e21_V_per_m2": -5.09, "asymmetry": 0.17, "isotope": "33S", "quadrupole_coupling_size_MHz": 8.53, "highest_NQR_line_MHz": 4.29}, "S2": {"Vzz_1e21_V_per_m2": 5.57, "asymmetry": 0.22, "isotope": "33S", "quadrupole_coupling_size_MHz": 9.34, "highest_NQR_line_MHz": 4.71}, "S3": {"Vzz_1e21_V_per_m2": -5.15, "asymmetry": 0.43, "isotope": "33S", "quadrupole_coupling_size_MHz": 8.64, "highest_NQR_line_MHz": 4.45}}}, "structure": {"cell": {"a": 5.561, "b": 7.524, "c": 10.069, "beta": 105.68}, "sites": [["Cs", "2e", 0.2005, 0.25, 0.3743], ["Cu", "2e", 0.6471, 0.25, 0.7972], ["Cu", "4f", 0.2697, 0.5054, 0.004], ["Ti", "2e", 0.1461, 0.25, 0.7949], ["S", "2e", 0.0161, 0.25, 0.9964], ["S", "2e", 0.8127, 0.25, 0.6136], ["S", "4f", 0.3902, 0.0028, 0.7997]], "relaxed_in": "r²SCAN", "starting_structure": "a calculated one from the Open Quantum Materials Database"}, "ground_state": {"method": "r²SCAN", "program": "dft", "energy_above_hull_meV_per_atom": 9, "magnetic_order": "none"}, "notes_on_the_results": {"notes": ["By Löwdin's projections, Cu1's d orbitals hold 9.75 electrons, and dxy + dx²−y² − (dxz + dyz)/2 − dz² is +0.01, with z along the axis of Vzz; Cu2's d orbitals hold 9.79 electrons, and dxy + dx²−y² − (dxz + dyz)/2 − dz² is 0.00, with z along the axis of Vzz. These counts move charge from anions to cations, so they compare only between sites with like neighbours, and to about 0.03 electron. A positive imbalance makes Vzz more positive, but uneven p orbitals, which aren't counted, often outweigh it.", "Where the asymmetry is near 1, Vzz's sign and axis say little.", "The remaining notes are on the crystal's structure and ground state.", "The crystal lies 9 meV per atom above another structure of this formula, one from our own calculations in space group Pma2."]}, "run_times": {"this_property": ["r²SCAN single point with electric field gradients (18 atoms, 96 k-points): 20 s on 16 vCPUs (Intel Xeon).", "r²SCAN single point (18 atoms, 96 k-points): 31 s on 16 vCPUs (Intel Xeon).", "Together these used 14 vCPU-minutes."]}}